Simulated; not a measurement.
{"title": "On bare anatase TiO₂(101), MoF₆ converts the oxide: one Ti atom leaves with F ligands, and the rest of the reagent stays", "sort": "conversion", "process": "A model of a step in thermal atomic layer etching. Materials and reagents are varied systematically, so this pair needn't be a known or workable etch.", "surface": "bare anatase TiO₂(101). The reacting atom is one of the top Ti atoms, chosen for its low coordination. It starts with 5 O as neighbours.", "notation": "Each energy is that of its equation's right side less the left, so it's negative where energy is released. What isn't in square brackets is a gas.", "series": [{"series": "On oxides, MoF₆ converts the oxide: a metal atom leaves with F ligands, and the rest of the reagent stays", "what_changes": "the surface", "here": "bare anatase TiO₂(101)"}, {"series": "On bare anatase TiO₂(101), a reagent converts the oxide: one Ti atom leaves with F ligands, and the rest of the reagent stays", "what_changes": "the reagent", "here": "MoF₆"}], "method": {"slab": "The slab was cut from the bulk crystal, with 4 corrugated layers, of which the lowest is held. Its back is bare and relaxed. For this record DFT relaxed all but the 48 held atoms of the slab's 192 (Ti₆₄O₁₂₈), in a periodic cell of 12.73 by 12.73 Å at 107° (1.55 nm²) that is 32.5 Å high.", "dft": "Plane-wave PAW DFT in our DFT code, with a cutoff of 570 eV (around which the plane waves fade out), the Γ point alone, Gaussian smearing of 0.02 eV and a dipole correction. Each gas is one molecule in a box, at the same cutoff. Structures were converged on r²SCAN+rVV10's own forces, to 0.03 eV/Å unless a doubt says otherwise, by our optimiser, in which a learned potential only chooses the next point. Each energy is then a single point with a search for lower electronic states, magnetic ones included. The values in HSE06-D3(BJ), rev-vdW-DF2, RPBE and ωB97M-V are such single points on r²SCAN+rVV10's structures, and not those methods' own minima or saddles. RPBE has no dispersion term, so can put a state that dispersion binds, as it does a large adsorbed molecule, far too high.", "search": "Each changed surface was searched with the potential PET-MAD-S 1.6, learned from r²SCAN without spin, with D3(BJ) added, in 480 relaxations from random starts, short hot dynamics, ligands placed anew and hops of anions. Only forms in which every ligand is whole and bonded to some metal atom or the new centre, and no other metal atom has moved by over 1.6 Å, were counted. Those counts include a deeper search, from new starts and with more moves of anions, for the surface with 1 Mo in place of its Ti atom, and 2 F adsorbed. Molecules' shapes and spins were searched with the learned potential OrbMol-v2. DFT relaxed the lowest one or few of each, and its own lowest is given. A lower form may exist."}, "known_errors": ["This sort of step hasn't been checked against measurements on surfaces.", "A search with twice the effort and another seed led DFT to a form of one of the changed surfaces over 0.1 eV lower in 11 of 46 repeated cases (by up to 1.33 eV). Those repeats were made without any deeper search. On halides, slabs with 1.5 to 2.1 times the atoms changed 12 cases' energies by 0.076 eV on average (2.1% of their mean size), and by at most 0.22. VASP, on the same structures and where it found the same total moments, changed 26 cases' energies by 0.035 eV on average (1.3% of their mean size), and by at most 0.18. A finer k-mesh changed 24 cases' energies by 0.007 eV on average (0.2% of their mean size), and by at most 0.08.", "With two or more ligands on the atom, one search alone can miss a far lower form. ", "Molecules and crystals passed our check of the changes between like cases, against measured or tabulated enthalpies, which include the vibrations that these energies lack. r²SCAN+rVV10's mean errors, with their shares of the enthalpies' mean size, were 0.17 eV (5%) for 19 sublimations of halides, 0.10 eV (9%) for 13 gaseous dimers and adducts, 0.31 eV (33%) for 9 gas reactions that each exchange two to four F for Cl (half of it from InF₃ alone) and 0.33 eV (35%) for 4 reactions that form gaseous acetylacetonates. In the first two groups its values mostly lie above the enthalpies. On r²SCAN+rVV10's structures the four shares were 4, 8, 50 and 52% in HSE06-D3(BJ); 11, 10, 39 and 46% in rev-vdW-DF2; 43, 42, 41 and 53% in RPBE; 4, 5, 35 and 24% in ωB97M-V.", "Energies are electronic ones, extrapolated to no smearing, with no zero-point, thermal or entropy terms and no spin–orbit coupling. They hold for this slab and coverage, and the slab's size wasn't varied for this case.", "These are differences between minima. No barrier was calculated, nor any decomposition of the ligands, and each gas is the one written molecule, though some would condense or form larger ones.", "A conversion counts from the free reagent and the bare surface, so it includes the binding of all that stays. The merely adsorbed reagent may lie far lower, so a negative value doesn't show that the oxide is etched."], "values": [{"quantity": "energy of the conversion", "definition": "[the starting surface] + MoF₆ → [the surface with 1 Mo in place of its Ti atom, and 2 F adsorbed] + TiF₄", "eV": {"r²SCAN+rVV10": -2.0, "HSE06-D3(BJ)": -2.13, "rev-vdW-DF2": -1.96, "RPBE": -2.12, "ωB97M-V": -2.34}, "agreement": "The 4 methods with dispersion agree on the sign, and span 0.38 eV, or 19% of r²SCAN+rVV10's value. RPBE, without dispersion, has the same sign as r²SCAN+rVV10."}], "notes": ["In the converted surface, 1 F lies under the surface, and no way there was calculated. So that state's energy isn't that of binding on top.", "In the converted surface, 1 of the surface's own O has changed site. That state's energy includes this, on which the methods can differ much."], "states": {"about": "All of these are r²SCAN+rVV10's, unless a key names another method. An atom's number is its place in the cell, and a bonded neighbour is any atom within about 1.3 times the sum of the covalent radii. A slab's gap and edges are those of the whole thin slab at its k-points, surface states and underside included, so they aren't the material's own. Where a molecule has no bound empty level, its LUMO is a state of its box. The dipole is the whole cell's, and is positive where its positive end is on top. Numbers differ from state to state. Positions are those of the reacting atom, its ligands and their bonded neighbours, or of the atoms around a vacancy, with the vacuum along +z.", "each": [{"state": "the starting surface", "formula": "Ti₆₄O₁₂₈", "bonded_neighbours_Å": {"Ti181": "O149 1.77, O189 1.82, O173 1.97, O175 1.97, O164 2.03"}, "bonds_that_tie_it_to_the_surface_Å": {"Ti181": [1.77, 1.82, 1.97, 1.97, 2.03]}, "bader_charges_e": {"Ti181": 2.29}, "gap_eV": {"r²SCAN+rVV10": 2.84, "HSE06-D3(BJ)": 3.98}, "band_edges_from_the_vacuum_eV": {"r²SCAN+rVV10": {"highest_filled": -7.83, "lowest_empty": -4.99}, "HSE06-D3(BJ)": {"highest_filled": -8.55, "lowest_empty": -4.58}}, "dipole_e_Å": 0.01, "positions_Å": "O149 4.03 8.75 16.42; O164 6.37 7.03 17.39; O173 4.08 6.37 18.14; O175 6.32 9.41 18.14; Ti181 4.79 8.19 17.92; O189 3.51 9.14 18.80"}, {"state": "MoF₆", "formula": "MoF₆", "bonded_neighbours_Å": {"Mo1": "F5 1.83, F4 1.83, F7 1.83, F3 1.83, F6 1.83, F2 1.83"}, "bader_charges_e": {"Mo1": 3.25, "F7": -0.54}}, {"state": "the surface with 1 Mo in place of its Ti atom, and 2 F adsorbed", "formula": "MoTi₆₃O₁₂₈F₂", "other_starts_relaxed_by_dft_lie_higher_by_eV": [0.07], "bonded_neighbours_Å": {"Mo192": "O188 1.66, O149 1.80, O175 1.96, O173 1.97, O164 2.04, F193 2.47"}, "bonds_that_tie_it_to_the_surface_Å": {"Mo192": [1.8, 1.96, 1.97, 2.04]}, "ligands'_bonds_to_metal_atoms_Å": ["F: F193–Ti133 2.02, F193–Ti157 2.16, F193–Mo192 2.47", "F: F194–Ti181 1.77"], "bader_charges_e": {"Mo192": 2.8, "F193": -0.78, "F194": -0.61, "sum over the ligands": -1.39}, "gap_eV": {"r²SCAN+rVV10": 2.85, "HSE06-D3(BJ)": 3.98}, "band_edges_from_the_vacuum_eV": {"r²SCAN+rVV10": {"highest_filled": -8.28, "lowest_empty": -5.43}, "HSE06-D3(BJ)": {"highest_filled": -9.04, "lowest_empty": -5.06}}, "dipole_e_Å": -0.38, "positions_Å": "Ti133 3.63 9.05 14.43; O149 3.46 9.17 18.73; Ti157 2.40 9.91 17.25; O164 6.27 7.09 17.47; O173 4.02 6.41 18.16; O175 6.27 9.44 18.16; Ti181 -0.44 9.66 18.36; O188 5.31 7.81 20.18; Mo192 4.90 8.11 18.60; F193 4.01 8.76 16.40; F194 0.21 9.28 19.96"}, {"state": "TiF₄", "formula": "TiF₄", "bonded_neighbours_Å": {"Ti1": "F4 1.75, F5 1.75, F3 1.75, F2 1.75"}, "bader_charges_e": {"Ti1": 2.42, "F2": -0.61, "F3": -0.61, "F4": -0.61, "F5": -0.61}, "homo_lumo_gap_eV": {"r²SCAN+rVV10": 6.94, "HSE06-D3(BJ)": 8.61}, "positions_Å": "Ti1 8.33 8.39 7.97; F2 8.55 6.69 8.29; F3 8.80 9.32 9.37; F4 6.65 8.70 7.60; F5 9.32 8.85 6.60"}]}, "run_times": ["r²SCAN+rVV10 relaxation in our DFT code, with the learned potential PET-MAD choosing the steps, 3 runs (192 to 194 atoms): 81 to 198 s each on 16 vCPUs (AMD EPYC, Intel Xeon).", "r²SCAN+rVV10 single point in our DFT code, with a search for lower electronic states, 3 runs (192 to 194 atoms): 296 to 516 s each on 16 vCPUs (AMD EPYC, Intel Xeon).", "search for low forms with the learned potential PET-MAD and D3(BJ), 4 runs (194 to 195 atoms): 3,801 to 7,698 s each on 16 vCPUs (AMD EPYC).", "search for low forms with the learned potential PET-MAD and D3(BJ) (192 atoms): 4,160 s on 32 vCPUs (AMD EPYC).", "rev-vdW-DF2 single point in our DFT code, with a search for lower electronic states, 2 runs (192 to 194 atoms): 161 to 201 s each on 16 vCPUs (AMD EPYC).", "RPBE single point in our DFT code, with a search for lower electronic states, 2 runs (192 to 194 atoms): 111 to 165 s each on 16 vCPUs (AMD EPYC, Intel Xeon).", "HSE06-D3(BJ) single point in our DFT code, with a search for lower electronic states (192 atoms): 30 s on one H200.", "ωB97M-V single point in our DFT code, with a search for lower electronic states (192 atoms): 55 s on one H200.", "search for a molecule's low forms with the learned potential OrbMol-v2, 2 runs (5 to 7 atoms): 13 to 17 s each on 8 vCPUs (Intel Xeon).", "r²SCAN+rVV10 relaxation of a molecule in our DFT code, with the learned potential OrbMol-v2 choosing the steps, 2 runs (5 to 7 atoms): 21 to 35 s each on 16 vCPUs (AMD EPYC).", "r²SCAN+rVV10 single point of a molecule in our DFT code, with a search for lower electronic states, 2 runs (5 to 7 atoms): 43 to 60 s each on 8 vCPUs (AMD EPYC).", "rev-vdW-DF2 single point of a molecule in our DFT code, with a search for lower electronic states, 2 runs (5 to 7 atoms): 20 to 32 s each on 8 vCPUs (AMD EPYC).", "RPBE single point of a molecule in our DFT code, with a search for lower electronic states, 2 runs (5 to 7 atoms): 12 to 19 s each on 8 vCPUs (AMD EPYC).", "HSE06-D3(BJ) single point of a molecule in our DFT code, with a search for lower electronic states, 2 runs (5 to 7 atoms): 9 to 11 s each on one H200.", "ωB97M-V single point of a molecule in our DFT code, with a search for lower electronic states, 2 runs (5 to 7 atoms): 10 to 19 s each on one H200.", "HSE06-D3(BJ) single point in our DFT code, with a search for lower electronic states (194 atoms): 747 s on 16 vCPUs (AMD EPYC).", "a run of our DFT code that needed more memory (194 atoms): 1,581 s on 16 vCPUs (AMD EPYC).", "ωB97M-V single point in our DFT code, with a search for lower electronic states (194 atoms): 79 s on one H100."]}